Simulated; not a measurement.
{"formula": "PdTi3S6", "space_group": "P-31c", "property": "electric field gradients and quadrupole couplings", "method": {"name": "r²SCAN", "program": "dft", "known_error": "In our tests on 74 crystals, 83 quadrupole couplings of various elements lay typically 10% from the measured ones, and within 25% four times in five, though small ones can be far off."}, "notes": ["The gradients are for atoms at rest. Vzz is the tensor's principal value of largest size. A coupling is the size of eQVzz/h, for the isotope's tabulated quadrupole moment Q (Stone, IAEA, INDC(NDS)-0833, 2021). A site's number counts its element's sites in the structure's order."], "caution": "Some of these results are doubtful; see the notes after them.", "values": {"sites": {"Pd": {"Vzz_1e21_V_per_m2": null}, "Ti1": {"Vzz_1e21_V_per_m2": -1.15, "asymmetry": 0.0, "Vzz_axis": "along c", "isotope": "49Ti", "quadrupole_coupling_size_MHz": 6.86, "highest_NQR_line_MHz": 1.47}, "Ti2": {"Vzz_1e21_V_per_m2": -1.34, "asymmetry": 0.0, "Vzz_axis": "along c", "isotope": "49Ti", "quadrupole_coupling_size_MHz": 7.99, "highest_NQR_line_MHz": 1.71}, "S": {"Vzz_1e21_V_per_m2": 4.83, "asymmetry": 0.12, "isotope": "33S", "quadrupole_coupling_size_MHz": 8.11, "highest_NQR_line_MHz": 4.06}}}, "structure": {"cell": {"a": 5.938, "c": 11.852}, "sites": [["Pd", "2c", "1/3", "2/3", 0.25], ["Ti", "2b", 0, 0, 0], ["Ti", "4f", "1/3", "2/3", 0.5061], ["S", "12i", 0, 0.3316, 0.6199]], "relaxed_in": "r²SCAN", "starting_structure": "a guess, made by putting other elements into another crystal's structure, and relaxing or resizing it with learned potentials"}, "ground_state": {"method": "r²SCAN", "program": "dft", "energy_above_hull_meV_per_atom": 0, "magnetic_order": "none"}, "notes_on_the_results": {"notes": ["In 10²¹ V/m², Vzz comes out as +1.67 (asymmetry 0.00) at Pd. That isn't given as a value, since it's what is left of large parts that cancel, on which our codes have disagreed.", "At S, a coarser mesh of k-points may change the gradient by up to a quarter, or by 0.04 × 10²¹ V/m² where it is small."]}, "run_times": {"this_property": ["r²SCAN single point with electric field gradients, 2 runs (20 atoms): 9 s (324 k-points) and 24 s (600 k-points) on 16 vCPUs."]}}